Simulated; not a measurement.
{"material": "amorphous Si₂N₂O", "defect": "interstitial Ni", "method": "These results are calculated by density functional theory, in the hybrid HSE06 unless a key names another functional. The film is modelled by 6 periodic cells, with no surface, which were chosen from 32 for a low energy, a wide gap and few dangling bonds. First the learned potential PET-MAD-S 1.6 quenched 1 from the melt at about 60 K/ps, with springs to keep hot anions from pairing; learned NEP potentials quenched 5 from the melt at about 4 K/ps and a chosen density, with springs against gas molecules, and the learned PET-MAD-S 1.6 annealed those. r²SCAN then aged each by keeping whichever of over 100 local disturbances lowered it, and r²SCAN+rVV10 relaxed it to zero stress. Plain r²SCAN then relaxed its atoms once more. Each site is a random hollow of a cell. The film only relaxes about the defect, and isn't melted or annealed with it, so an impurity that was there during growth may be bonded otherwise. The search can move the defect by a bond or more, and to another place at each charge. Our plane-wave PAW DFT code relaxed each charge at fixed volume and spin, first in r²SCAN (500 eV) from distorted starts and from the neighbouring charges' structures, and then in HSE06 (450 eV) from the best of those, at the k-point (¼, ¼, ¼), with Γ too for the band edges. Spin–orbit coupling and zero-point motion are left out. Charged cells have Kumagai and Oba's correction, and vertical levels that of Gake et al., both in our own code, with the film's dielectric constants from perturbation theory in r²SCAN, at Γ in one to three of its cells.", "known_error": "In our tests, mostly on vacancies, H and main-group guests in oxides and nitrides, a site's thermodynamic level in HSE06 moved by 0.05 eV in VASP at the same structures (root mean square), by 0.2 in a cell four times as large, and by 0.2 with 60% more starts, which moved a mean of six sites by 0.1. Most hardly moved, and a few by 1 eV or more. Those starts moved HSE06's vertical levels by 0.4 eV, and formation energies in both HSE06 and r²SCAN by 0.2, apart from two sites in Si₃N₄. Where we compared them, HSE06's gaps of such cells lay from about 1.5 eV under measured ones (SiO₂ and AlN) to about 1 over (Nb₂O₅), so whether a level near an edge is in a real film's gap isn't settled.", "check_against_measurements": "We found no measured level of an identified defect in an amorphous nitride. In HSE06, eleven vertical levels in amorphous oxides were 0.9 eV from measured absorption, photoemission and detrapping energies (root mean square), which misses our bar of 0.6, though an absorption also has the attraction that these leave out. The error in a change was 1.2 eV, against 2.1 for predicting none. HSE06's thermodynamic levels in two silicate glasses failed against redox potentials in melts: under 80% of pairs were in order, and changes were worse than predicting none. A melt compensates each charge and these cells don't, and the errors follow the defect's charge, by about 1 eV for each unit.", "definitions": "A level is the Fermi level at which two relaxed charges are equal in energy, whatever barrier lies between them. A vertical level keeps the atoms of its first charge, and has no attraction between electron and hole. Each method's edges are its own highest filled and lowest empty levels of the same cell with nothing added. They can be tail states, and they and the film's own traps can lie on the miscoordinated atoms that a fast quench leaves. U is the level at which a charge gains an electron less that at which it loses one. It is given only at sites where every carrier is on or beside the defect, and the spin on the Ni changes in both steps with no bond between anions made or broken, so its mean needn't be the difference of the mean levels. A carrier counts as spread if under about half of it lies in a sphere of 15 atoms' volume. So small a cell can't hold a shallow, hydrogen-like state. A state with no unpaired electron is spin-restricted. Each method has its own state of each charge, which is the lowest that it found, except that one with a spread carrier has to be 0.7 eV lower to count, and one with a carrier trapped elsewhere 0.5 eV. Charges that weren't tried can be lower, as the film itself can trap further carriers. A bond is any contact within 0.45 Å of the covalent radii's sum that no third atom bridges at over 80°. Formation energies have the Fermi level at the method's own valence edge, and exchange atoms with fcc Ni. They leave out what the glass itself gained, where undoing the defect shows a gain. If the Ni held all the change, its formal valence would be the charge. An atom's spin or share is that in its Voronoi cell.", "charges_tried": ["+2", "+1", "0"], "charges_left_out_as_too_large_for_the_cell": ["+4", "+3"], "site": "3 of 6", "place_angstrom": [3.43, 3.83, 10.38], "the_host_cells_atoms_by_number_of_bonds_in_r2scan": {"N": {"2": 1, "3": 42, "4": 1}, "O": {"2": 22}, "Si": {"4": 44}}, "structure_before_relaxing_made_from_the_r2scan_host": {"lattice_angstrom": [[10.882, 0.043, 0.028], [0.043, 10.531, -0.112], [0.028, -0.112, 10.928]], "positions_angstrom": {"N1": [3.54, 1.75, 7.59], "N2": [4.37, 1.35, 4.31], "N3": [6.91, 5.54, 5.62], "N4": [8.77, 7.48, 9.7], "N5": [7.25, 0.51, 3.97], "N6": [9.35, 7.92, 1.51], "N7": [2.83, 6.59, 3.69], "N8": [6.58, 8.0, 3.61], "N9": [4.87, 3.47, 5.88], "N10": [1.33, 0.74, 10.61], "N11": [2.66, 8.43, 6.0], "N12": [3.5, 10.51, 1.54], "N13": [9.22, 5.3, 0.28], "N14": [0.47, 10.29, 5.78], "N15": [8.69, 10.05, 10.65], "N16": [6.85, 6.48, 1.31], "N17": [10.92, 7.11, 3.71], "N18": [3.89, 5.09, 1.37], "N19": [2.04, 6.16, 10.32], "N20": [1.95, 9.88, 8.11], "N21": [6.34, 1.31, 6.62], "N22": [5.47, 5.63, 9.98], "N23": [1.88, 7.98, 1.6], "N24": [10.77, 5.55, 8.6], "N25": [2.93, 4.0, 3.85], "N26": [4.69, 7.68, 1.34], "N27": [8.09, 1.67, 8.77], "N28": [4.8, 7.43, 5.56], "N29": [6.72, 2.89, 4.08], "N30": [7.58, 9.65, 8.17], "N31": [2.05, 2.85, 5.73], "N32": [10.25, -0.04, 8.55], "N33": [5.35, 5.42, 3.75], "N34": [8.02, 5.11, 8.52], "N35": [9.54, 5.86, 6.01], "N36": [0.86, 2.49, 1.92], "N37": [0.3, 8.65, 10.29], "N38": [3.69, 9.12, 3.49], "N39": [1.55, 3.73, 10.6], "N40": [7.3, 3.44, 10.73], "N41": [10.88, 4.27, 4.09], "N42": [4.73, 9.72, 7.41], "N43": [5.84, 3.13, 8.7], "N44": [8.96, 3.05, 2.29], "O45": [6.29, 0.71, 10.39], "O46": [0.34, 7.77, 7.07], "O47": [1.95, 0.72, 3.89], "O48": [6.03, 8.27, 9.91], "O49": [2.86, 8.91, 10.51], "O50": [10.34, 1.63, 4.09], "O51": [3.95, 7.26, 8.25], "O52": [1.28, 5.48, 6.0], "O53": [9.19, 1.22, 6.46], "O54": [0.64, 2.01, 7.7], "O55": [7.22, 1.41, 1.57], "O56": [8.78, 5.78, 3.1], "O57": [8.95, 8.87, 4.18], "O58": [8.04, 3.49, 6.53], "O59": [10.03, 2.57, 10.71], "O60": [1.28, 5.42, 1.89], "O61": [6.84, 9.31, 5.75], "O62": [6.55, 7.17, 7.9], "O63": [6.74, 9.43, 1.44], "O64": [3.84, 0.51, 9.84], "O65": [0.08, 9.72, 2.98], "O66": [2.2, 4.15, 8.12], "Si67": [9.97, 5.73, 4.25], "Si68": [1.35, 4.88, 9.32], "Si69": [1.69, 7.78, 10.83], "Si70": [1.44, 6.79, 2.74], "Si71": [4.1, 8.18, 6.9], "Si72": [7.39, 8.16, 8.93], "Si73": [6.05, 1.45, 4.75], "Si74": [6.26, 7.97, 1.94], "Si75": [8.14, 5.13, 6.73], "Si76": [8.88, 3.58, 0.58], "Si77": [2.27, 5.05, 0.65], "Si78": [10.57, 2.9, 3.01], "Si79": [2.83, 0.15, 0.1], "Si80": [5.19, 6.1, 0.76], "Si81": [2.08, 2.7, 7.38], "Si82": [3.43, 8.73, 1.81], "Si83": [6.05, 4.27, 4.82], "Si84": [6.04, 6.73, 4.68], "Si85": [7.97, 2.02, 7.12], "Si86": [0.76, 10.09, 9.39], "Si87": [3.78, 5.25, 3.12], "Si88": [1.28, 9.05, 6.69], "Si89": [0.08, 6.16, 6.92], "Si90": [3.43, 7.88, 4.6], "Si91": [3.47, 0.17, 8.29], "Si92": [5.33, 7.04, 9.05], "Si93": [7.73, 2.02, 2.98], "Si94": [10.62, 0.82, 7.11], "Si95": [6.78, 2.12, 9.77], "Si96": [1.5, 4.24, 4.89], "Si97": [6.36, 10.09, 7.05], "Si98": [6.67, 4.49, 9.46], "Si99": [7.17, 0.12, 0.64], "Si100": [3.39, 0.25, 3.37], "Si101": [0.43, 0.3, 4.22], "Si102": [3.54, 2.79, 4.89], "Si103": [10.03, 8.44, 3.06], "Si104": [8.55, 6.32, 1.54], "Si105": [0.7, 2.42, 0.31], "Si106": [5.05, 2.54, 7.3], "Si107": [9.27, 5.8, 9.52], "Si108": [8.68, 0.1, 9.11], "Si109": [9.56, 8.53, 10.86], "Si110": [7.42, 9.37, 4.25], "Ni111": [3.43, 3.83, 10.38]}}, "gap_in_hse06_ev": 4.23, "gap_in_r2scan_ev": 3.28, "levels": [{"charges": "+2/+1", "above_valence_edge_in_hse06_ev": 0.28, "below_conduction_edge_in_hse06_ev": 3.95, "above_valence_edge_in_r2scan_ev": -0.3}, {"charges": "+1/0", "above_valence_edge_in_hse06_ev": 2.37, "below_conduction_edge_in_hse06_ev": 1.86, "above_valence_edge_in_r2scan_ev": 1.51}], "vertical_levels": [{"from_charge": "+2", "to_charge": "+1", "above_valence_edge_in_hse06_ev": 1.22, "below_conduction_edge_in_hse06_ev": 3.02}, {"from_charge": "+1", "to_charge": "+2", "above_valence_edge_in_hse06_ev": -0.66, "below_conduction_edge_in_hse06_ev": 4.9, "notes_on_hse06": ["Here it lies within the valence band."]}, {"from_charge": "0", "to_charge": "+1", "above_valence_edge_in_hse06_ev": 0.0, "below_conduction_edge_in_hse06_ev": 4.24, "notes_on_hse06": ["Here it lies within the valence band."]}], "u_by_charge_in_hse06_ev": {"+1": 2.09}, "states_in_hse06": [{"charge": "+2", "unpaired_electrons": 2, "carriers": "on or beside the defect", "lowest_of_the_charges_tried_at_fermi_levels": "below 0.28 eV", "formation_energy_in_r2scan_ev": 0.88, "correction_included_in_hse06_ev": 1.56, "bonds_of_the_added_Ni": "N at 1.80, N at 1.95, O at 2.04 Å", "atoms_with_most_spin": [{"atom": "Ni111", "spin": 1.64}, {"atom": "N36", "spin": 0.15, "from_the_added_atom_angstrom": 1.8, "bonds": "Si at 1.68, Si at 1.68, Ni at 1.80 Å"}], "other_minima": [{"uncorrected_energy_over_this_in_hse06_ev": 0.2, "unpaired_electrons": 2}], "unpaired_electrons_tried_in_either_method": [0, 2], "starts": {"HSE06": 3, "r²SCAN": 21}, "largest_force_ev_per_angstrom": 0.015, "relaxed_positions_of_atoms_that_moved_over_0.15_angstrom": {"N36": [0.72, 2.53, 1.86], "Ni111": [2.39, 2.32, 13.54]}}, {"charge": "+1", "unpaired_electrons": 1, "carriers": "on or beside the defect", "lowest_of_the_charges_tried_at_fermi_levels": "above 0.28 eV and below 2.37 eV", "formation_energy_in_r2scan_ev": 0.57, "correction_included_in_hse06_ev": 0.49, "bonds_of_the_added_Ni": "N at 1.86, N at 1.94, Si at 2.75 Å", "atoms_with_most_spin": [{"atom": "Ni111", "spin": 0.95}], "unpaired_electrons_tried_in_either_method": [1, 3], "starts": {"HSE06": 2, "r²SCAN": 21}, "largest_force_ev_per_angstrom": 0.032, "relaxed_positions_of_atoms_that_moved_over_0.15_angstrom": {"Ni111": [2.58, 2.75, 13.23]}}, {"charge": "0", "unpaired_electrons": 2, "carriers": "on or beside the defect", "lowest_of_the_charges_tried_at_fermi_levels": "above 2.37 eV", "formation_energy_in_r2scan_ev": 2.08, "bonds_of_the_added_Ni": "N at 1.93, N at 2.14, Si at 2.34, Si at 2.76 Å", "atoms_with_most_spin": [{"atom": "Ni111", "spin": 1.59}, {"atom": "N36", "spin": 0.12, "from_the_added_atom_angstrom": 1.9, "bonds": "Si at 1.66, Si at 1.67, Ni at 1.93 Å"}, {"atom": "Si79", "spin": 0.11, "from_the_added_atom_angstrom": 2.3, "bonds": "O at 1.65, N at 1.73, N at 1.80, Ni at 2.34 Å"}], "other_minima": [{"uncorrected_energy_over_this_in_hse06_ev": 0.66, "unpaired_electrons": 2}], "unpaired_electrons_tried_in_either_method": [0, 2], "starts": {"HSE06": 2, "r²SCAN": 17}, "largest_force_ev_per_angstrom": 0.041, "relaxed_positions_of_atoms_that_moved_over_0.15_angstrom": {"N38": [3.64, 9.03, 3.37], "O49": [3.06, 8.66, 10.67], "Si79": [2.95, 1.06, 0.36], "Si82": [3.37, 8.77, 1.5], "Ni111": [2.75, 2.64, 12.88]}}]}